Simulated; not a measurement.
{"formula": "Ta2O5", "space_group": "C2/c", "property": "point defect", "of": {"defect": "interstitial N"}, "method": {"name": "HSE06 supercell at one k-point, with the atoms relaxed from where r²SCAN left them after a search in PBEsol, and corrected for its size, with r²SCAN's changes of energy in a larger supercell of 168 atoms", "program": "VASP 6.6.1, with our DFT code for the band gap and the permittivities, and pydefect 0.10.1 for the correction", "known_error": "This sort of defect wasn't checked systematically, but donors' levels deeper than 0.1 eV were 0.3 eV from measured ones on average, and anion vacancies' 0.5 eV; those tests had no larger supercell and no relaxation in the hybrid. This method failed a later check on impurities of many sorts, though it would have passed without the cases in Ge. It missed 11 of 52 measured levels, and we allowed at most a fifth. With each missed one put at a band edge, it was off by 17% of the gap on average, and a guess of mid-gap by 24%. That leaves out 54 more, which it hadn't settled or hadn't been run for. Of the 33 in hosts other than Ge it missed 2, and was off by 9%, against that guess's 24%."}, "notes": ["Charges from +3 to −3 were calculated, in a supercell of 70 atoms whose images lie 9.7 Å apart. There, at one mean-value k-point, away from Γ, VASP relaxed 50 defect structures with PBEsol, and then, with r²SCAN, the best at each charge that the defect held. A relaxation stops, often at its first step in the second functional, once it is predicted to gain under 4 meV more in the first or 8 meV in the second, and that gain is counted. One that runs out of steps may have up to 50 meV left. The size correction (after Kumagai and Oba) uses a static permittivity of 20 to 47 by axis.", "The search stops at a charge of +3, though the defect has more electrons to lose. So a level may be missing where the Fermi level is low.", "Each charge's spin was chosen at a k-point that splits degenerate levels, and in PBEsol unless another came close there, so a higher one may be the true one. Only its likeliest places were calculated, so a lower one may have been missed. Only the nearest neighbours are listed, so longer bonds may be left out.", "In such a compound of Ta, HSE06's gap may be too wide as well as too narrow, and the levels' depths err with it.", "The remaining notes are on the crystal's structure and ground state.", "In a wide-gap oxide of Ti, V, Nb, Ta, Mo or W, the gap in r²SCAN is typically 0 to 15% below the measured edge of absorption, by our tests."], "caution": "Some of these results are doubtful; see the notes after them.", "structure": {"cell": {"a": 12.82, "b": 4.867, "c": 5.534, "beta": 103.83}, "sites": [["Ta", "8f", 0.1403, 0.2463, 0.2653], ["O", "4e", 0, 0.1032, 0.25], ["O", "8f", 0.1103, 0.4452, 0.975], ["O", "8f", 0.2049, 0.0707, 0.6276]], "relaxed_in": "r²SCAN", "starting_structure": "a calculated one from the Open Quantum Materials Database"}, "values": {"host_band_gap_eV": 4.7, "stable_charges": null, "transition_levels": [{"charges": "+3/0", "above_valence_band_eV": null, "below_conduction_band_eV": null}, {"charges": "0/-1", "above_valence_band_eV": 2.97, "below_conduction_band_eV": 1.73}, {"charges": "-1/-3", "above_valence_band_eV": 3.74, "below_conduction_band_eV": 0.96}]}, "ground_state": {"method": "r²SCAN", "program": "our DFT code", "energy_above_hull_meV_per_atom": 0, "magnetic_order": "none"}, "notes_on_the_results": {"notes": ["VASP then relaxed the perfect cell and eight of the defect's structures in HSE06, on the same lattice. The perfect cell's atoms moved by up to 0.04 Å, which gained 0.08 eV, and the defect's structures were given the same moves beforehand. The valence-band top is the perfect cell's highest level, moved by r²SCAN's step from its k-point to the true top. The gap of 4.70 eV is HSE06's by our DFT code on r²SCAN's structure, plus the 0.01 eV by which relaxing widened it at the cell's k-point. These values leave out spin–orbit coupling, which narrows the ground state's gap by 0.04 eV.", "The study in r²SCAN has these doubts. The closed shell at a charge of +1 came out unstable beside a stable open one, from whose structure it wasn't started. So a lower form or spin of it may have been missed, and its energy and levels aren't settled. That charge may be the lowest in mid-gap, so the energy there isn't settled. The hybrid started only from its structures, so a level beside a charge of +1 isn't settled here either.", "With r²SCAN, VASP also relaxed the states that are stable or nearly so in a larger supercell, of 168 atoms whose images lie 12.8 Å apart, and corrected them likewise. That changed their energies by +0.12 eV at +3, +0.09 eV at +2, +0.05 eV at +1, −0.01 eV at 0, 0.00 eV at −1, +0.12 eV at −2 and +0.28 eV at −3. HSE06 wasn't run in that cell, and its energies at those charges are given the same changes. A still larger cell might move a level by up to as much again, either way.", "As the Fermi level rises through the gap, the defect's charge seems to go from +3 to 0, then −1, then −3. (+3/0) isn't settled, and came out 2.29 eV above the valence-band top and 2.41 eV below the conduction-band bottom. It takes more than one electron at once (negative U), and there the charge +2 lies 0.21 eV higher and +1 lies 0.21 eV higher. (0/−1) lies 2.97 eV above the valence-band top and 1.73 eV below the conduction-band bottom. (−1/−3) lies 3.74 eV above the valence-band top and 0.96 eV below the conduction-band bottom. It takes more than one electron at once (negative U), and there the charge −2 lies 1.21 eV higher.", "Counting from the valence-band top, the study from r²SCAN's energies, in HSE06's gap of 4.69 eV on r²SCAN's structure, has (+3/0) at 2.22 eV; (0/−1) at 2.92 eV; (−1/−3) at 3.58 eV. Not all of that study's levels are settled.", "At a charge of −3, it has 4 Ta at 2.11 to 2.16 Å and 3 O at 2.17 to 2.33 Å, and one O atom has moved 1.1 Å away from it. At a charge of −1, it has 1 O at 1.45 Å, and one O atom has moved 1.1 Å away from it. At a charge of 0, with one unpaired electron and 82% of the atoms' spin on one N and one O, it has 1 O at 1.27 Å, and one O atom has moved 1.1 Å away from it. At a charge of +3, it has 2 O at 1.27 Å.", "At a charge of +1 it can rearrange, but the best such structure that was found misses being stable by 0.21 eV where it comes nearest: it has 2 O at 1.41 to 1.46 Å.", "The defect's own relaxation in HSE06 gained 0.05 eV at +3, 0.02 eV at +2, 0.02 eV at +1, 0.02 eV at 0, 0.01 eV at −1, 0.04 eV at −2 and 0.02 eV at −3.", "The following capture's numbers are only for information, and aren't settled, since one of its two states isn't counted as stable. At a charge of +2 the defect can capture a hole from the valence-band top, which frees 2.50 eV. The atoms then move, by 10.6 amu^½ Å in mass-weighted distance, and give 2.49 eV to phonons, so the emission peaks at 0.01 eV. Of that relaxation, 0.38 eV is the correction for the cell's size, mostly for the ions' polarisation beyond it. The motion and its forces are only those within the cell. By the forces that set off that motion, the phonons' mean energy is 66 meV, and so the Huang–Rhys factor is 38. That makes the band 0.95 eV wide at half its height in the cold, and 1.03 eV at 300 K. The two states' parabolas cross 0.00 eV up, which is the classical barrier to capture without light. Any error in HSE06's gap passes into these energies. This capture is at the level (+3/+2), 2.50 eV above the valence-band top and 2.20 eV below the conduction-band bottom. That isn't among the levels above, since the state at a charge of +2 misses being stable by 0.21 eV where it comes nearest. In that state, with one unpaired electron and 60% of the atoms' spin on one N, it has 2 O at 1.33 to 1.36 Å.", "This defect has no settled list of stable charges in r²SCAN, HSE06 or DD-RSH-CAM, so the functionals aren't compared on those, or on whether it has donor or acceptor levels. Of the levels that can be compared, (0/−1) differs most: r²SCAN, HSE06 and DD-RSH-CAM put it 62%, 63% and 66% of the way up their gaps, and differ by 4% of the gap. Levels that aren't settled in r²SCAN, HSE06 or DD-RSH-CAM are left out of this comparison, and the functionals may differ more on those. These results aren't independent: each hybrid starts from r²SCAN's structures and spins and tries no other charge, and r²SCAN takes HSE06's band edges.", "Across a series of dopants between the atoms in this crystal, r²SCAN, HSE06 and DD-RSH-CAM mostly agree on the trend of the levels that all three give as values. Among 7 dopants, 13 pairs of those levels have the same charges and lie at least 5% of the gap apart in some functional, and all three put 11 of these pairs in the same order. That leaves out any level that one of them doesn't settle, on which they may agree less. On whether a dopant can turn positive, negative, both or neither anywhere in the gap, they agree for 6 of the 6 whose stable charges all three give."]}, "run_times": {"this_property": ["Our DFT code, r²SCAN single point (14 atoms, 60 k-points): 4 s on 4 vCPUs (AMD EPYC).", "Our DFT code, HSE06 single point with band energies (14 atoms, 36 k-points, bands at 7 k-points): 61 s on 16 vCPUs (AMD EPYC).", "Our DFT code, r²SCAN single point with band energies (14 atoms, 120 k-points, bands at 4 k-points): 8 s on 4 vCPUs (AMD EPYC).", "Our DFT code, r²SCAN DFPT Γ-point phonons, permittivity and Born charges with their ground state (14 atoms, 60 k-points, further k-points of its own for the field's response): 23 s on 16 vCPUs (AMD EPYC).", "pydefect, finite-size charge corrections, 77 runs: 2 to 4 s each on 4 vCPUs (AMD EPYC), summing to 2.9 min.", "Its runs, timed or not, include those on the perfect crystal, and the semilocal search for the defect's structures."]}}